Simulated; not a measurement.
{"series": "Ions by the loss of NMe2 from SnClₙ(NMe2), in the gas", "what_changes": "the number of Cl ligands, n", "about": "These values are gathered from the members' own records, and the series may have further members that aren't given here. A pair of members is compared in the methods that have both. The methods disagree on it if two put it in opposite orders, each by more than any stated margin, and it's otherwise too close to tell if one is within that margin. Signs are counted likewise. A percentage is null where the mean size is within the margin. Agreement between methods doesn't show that they're right.", "quantities": [{"quantity": "the threshold at 0 K of dissociative attachment, with the electron on what is lost, in eV", "methods_and_checks": ["A threshold is the least energy that an electron has to bring for the parts at rest, with no barrier or resonance calculated, and a negative one means that the step gives out energy. Single points in PySCF, in a triple-zeta basis with diffuse functions (quadruple zeta for CCSD(T)), on ωB97X-D3(BJ) structures, with a shared spin–orbit shift and, unless the value is vertical, zero-point energy. A member may never have been made. Each ion has the lowest form that any start reached. Other isomers weren't searched for, and may lie lower. Thresholds of attachment aren't checked against measurements."], "members": [{"member": "e⁻ + Sn(NMe2) → Sn + NMe2⁻", "note": "One determinant may give only part of the spin–orbit lowering of the free Sn, so thresholds that produce it may be too high.", "ωB97M-V": 2.0, "PBE0-D3(BJ)": 2.05, "r²SCAN-D4": 2.04, "B2GP-PLYP-D3(BJ)": 2.15, "CCSD(T)": 2.07}, {"member": "e⁻ + SnCl(NMe2) → SnCl + NMe2⁻", "ωB97M-V": 2.26, "PBE0-D3(BJ)": 2.27, "r²SCAN-D4": 2.23, "B2GP-PLYP-D3(BJ)": 2.4, "CCSD(T)": 2.37}, {"member": "e⁻ + SnCl2(NMe2) → SnCl2 + NMe2⁻", "ωB97M-V": 0.56, "PBE0-D3(BJ)": 0.65, "r²SCAN-D4": 0.69, "B2GP-PLYP-D3(BJ)": 0.59, "CCSD(T)": 0.54}, {"member": "e⁻ + SnCl3(NMe2) → SnCl3 + NMe2⁻", "ωB97M-V": 2.01, "PBE0-D3(BJ)": 1.93, "r²SCAN-D4": 1.77, "B2GP-PLYP-D3(BJ)": 2.07, "CCSD(T)": 2.13}], "agreement": {"margin": 0.05, "all methods": {"on_each_member's_sign": {"agree": 4, "disagree": 0}, "on_each_pair's_order": {"agree": 5, "disagree": 1}}, "PBE0-D3(BJ) against ωB97M-V": {"on_each_member's_sign": {"agree": 4, "disagree": 0}, "on_each_pair's_order": {"agree": 5, "disagree": 0, "too_close_to_tell": 1}, "mean_difference": 0.0175, "mean_absolute_difference_as_percent_of_the_mean_size": 3.4, "mean_absolute_difference_in_changes_between_members_as_percent_of_their_mean_size": 10.8}, "r²SCAN-D4 against ωB97M-V": {"on_each_member's_sign": {"agree": 4, "disagree": 0}, "on_each_pair's_order": {"agree": 5, "disagree": 0, "too_close_to_tell": 1}, "mean_difference": -0.025, "mean_absolute_difference_as_percent_of_the_mean_size": 6.4, "mean_absolute_difference_in_changes_between_members_as_percent_of_their_mean_size": 23.1}, "B2GP-PLYP-D3(BJ) against ωB97M-V": {"on_each_member's_sign": {"agree": 4, "disagree": 0}, "on_each_pair's_order": {"agree": 5, "disagree": 0, "too_close_to_tell": 1}, "mean_difference": 0.095, "mean_absolute_difference_as_percent_of_the_mean_size": 5.6, "mean_absolute_difference_in_changes_between_members_as_percent_of_their_mean_size": 8.6}, "CCSD(T) against ωB97M-V": {"on_each_member's_sign": {"agree": 4, "disagree": 0}, "on_each_pair's_order": {"agree": 5, "disagree": 0, "too_close_to_tell": 1}, "mean_difference": 0.07, "mean_absolute_difference_as_percent_of_the_mean_size": 4.7, "mean_absolute_difference_in_changes_between_members_as_percent_of_their_mean_size": 9.0}}}, {"quantity": "the threshold at 0 K of dissociative ionisation, in eV", "methods_and_checks": ["A threshold is the least energy that an electron has to bring for the parts at rest, with no barrier or resonance calculated, and a negative one means that the step gives out energy. Single points in PySCF, in a triple-zeta basis with diffuse functions (quadruple zeta for CCSD(T)), on ωB97X-D3(BJ) structures, with a shared spin–orbit shift and, unless the value is vertical, zero-point energy. A member may never have been made. Each ion has the lowest form that any start reached. Other isomers weren't searched for, and may lie lower. The check that follows covers only the members that are marked as within it. On 16 measured thresholds of dissociative ionisation (of halomethanes, three hydrides and three carbonyls), ωB97M-V is off by a mean of 0.25 eV (2.1%), which passes the limit of 3% that was set beforehand, as do its trends."], "members": [{"member": "e⁻ + Sn(NMe2) → Sn⁺ + NMe2 + 2 e⁻", "ωB97M-V": 9.51, "PBE0-D3(BJ)": 9.6, "r²SCAN-D4": 9.69, "B2GP-PLYP-D3(BJ)": 9.67, "CCSD(T)": 9.71}, {"member": "e⁻ + SnCl(NMe2) → SnCl⁺ + NMe2 + 2 e⁻", "ωB97M-V": 9.88, "PBE0-D3(BJ)": 9.86, "r²SCAN-D4": 9.87, "B2GP-PLYP-D3(BJ)": 9.99, "CCSD(T)": 10.04}, {"member": "e⁻ + SnCl2(NMe2) → SnCl2⁺ + NMe2 + 2 e⁻", "ωB97M-V": 10.97, "PBE0-D3(BJ)": 10.9, "r²SCAN-D4": 10.91, "B2GP-PLYP-D3(BJ)": 11.03, "CCSD(T)": 11.06}, {"member": "e⁻ + SnCl3(NMe2) → SnCl3⁺ + NMe2 + 2 e⁻", "ωB97M-V": 11.15, "PBE0-D3(BJ)": 11.02, "r²SCAN-D4": 10.95, "B2GP-PLYP-D3(BJ)": 11.21, "CCSD(T)": 11.29}], "agreement": {"margin": 0.05, "all methods": {"on_each_member's_sign": {"agree": 4, "disagree": 0}, "on_each_pair's_order": {"agree": 5, "disagree": 0, "too_close_to_tell": 1}}, "PBE0-D3(BJ) against ωB97M-V": {"on_each_member's_sign": {"agree": 4, "disagree": 0}, "on_each_pair's_order": {"agree": 6, "disagree": 0}, "mean_difference": -0.0325, "mean_absolute_difference_as_percent_of_the_mean_size": 0.7, "mean_absolute_difference_in_changes_between_members_as_percent_of_their_mean_size": 11.8}, "r²SCAN-D4 against ωB97M-V": {"on_each_member's_sign": {"agree": 4, "disagree": 0}, "on_each_pair's_order": {"agree": 5, "disagree": 0, "too_close_to_tell": 1}, "mean_difference": -0.0225, "mean_absolute_difference_as_percent_of_the_mean_size": 1.1, "mean_absolute_difference_in_changes_between_members_as_percent_of_their_mean_size": 19.8}, "B2GP-PLYP-D3(BJ) against ωB97M-V": {"on_each_member's_sign": {"agree": 4, "disagree": 0}, "on_each_pair's_order": {"agree": 6, "disagree": 0}, "mean_difference": 0.0975, "mean_absolute_difference_as_percent_of_the_mean_size": 0.9, "mean_absolute_difference_in_changes_between_members_as_percent_of_their_mean_size": 5.8}, "CCSD(T) against ωB97M-V": {"on_each_member's_sign": {"agree": 4, "disagree": 0}, "on_each_pair's_order": {"agree": 6, "disagree": 0}, "mean_difference": 0.147, "mean_absolute_difference_as_percent_of_the_mean_size": 1.4, "mean_absolute_difference_in_changes_between_members_as_percent_of_their_mean_size": 5.8}}}, {"quantity": "the threshold at 0 K of dissociative attachment, with the electron on what remains, in eV", "methods_and_checks": ["A threshold is the least energy that an electron has to bring for the parts at rest, with no barrier or resonance calculated, and a negative one means that the step gives out energy. Single points in PySCF, in a triple-zeta basis with diffuse functions (quadruple zeta for CCSD(T)), on ωB97X-D3(BJ) structures, with a shared spin–orbit shift and, unless the value is vertical, zero-point energy. A member may never have been made. Each ion has the lowest form that any start reached. Other isomers weren't searched for, and may lie lower. Thresholds of attachment aren't checked against measurements."], "members": [{"member": "e⁻ + Sn(NMe2) → Sn⁻ + NMe2", "ωB97M-V": 1.36, "PBE0-D3(BJ)": 1.2, "r²SCAN-D4": 1.08, "B2GP-PLYP-D3(BJ)": 1.49, "CCSD(T)": 1.34}, {"member": "e⁻ + SnCl(NMe2) → SnCl⁻ + NMe2", "ωB97M-V": 1.42, "PBE0-D3(BJ)": 1.29, "r²SCAN-D4": 1.18, "B2GP-PLYP-D3(BJ)": 1.57, "CCSD(T)": 1.51}, {"member": "e⁻ + SnCl2(NMe2) → SnCl2⁻ + NMe2", "ωB97M-V": -0.57, "PBE0-D3(BJ)": -0.56, "r²SCAN-D4": -0.56, "B2GP-PLYP-D3(BJ)": -0.5, "CCSD(T)": -0.53}, {"member": "e⁻ + SnCl3(NMe2) → SnCl3⁻ + NMe2", "ωB97M-V": -1.61, "PBE0-D3(BJ)": -1.66, "r²SCAN-D4": -1.8, "B2GP-PLYP-D3(BJ)": -1.59, "CCSD(T)": -1.48}], "agreement": {"margin": 0.05, "all methods": {"on_each_member's_sign": {"agree": 4, "disagree": 0}, "on_each_pair's_order": {"agree": 6, "disagree": 0}}, "PBE0-D3(BJ) against ωB97M-V": {"on_each_member's_sign": {"agree": 4, "disagree": 0}, "on_each_pair's_order": {"agree": 6, "disagree": 0}, "mean_difference": -0.0825, "mean_absolute_difference_as_percent_of_the_mean_size": 7.1, "mean_absolute_difference_in_changes_between_members_as_percent_of_their_mean_size": 5.4}, "r²SCAN-D4 against ωB97M-V": {"on_each_member's_sign": {"agree": 4, "disagree": 0}, "on_each_pair's_order": {"agree": 6, "disagree": 0}, "mean_difference": -0.175, "mean_absolute_difference_as_percent_of_the_mean_size": 14.5, "mean_absolute_difference_in_changes_between_members_as_percent_of_their_mean_size": 8.3}, "B2GP-PLYP-D3(BJ) against ωB97M-V": {"on_each_member's_sign": {"agree": 4, "disagree": 0}, "on_each_pair's_order": {"agree": 6, "disagree": 0}, "mean_difference": 0.0925, "mean_absolute_difference_as_percent_of_the_mean_size": 7.5, "mean_absolute_difference_in_changes_between_members_as_percent_of_their_mean_size": 4.1}, "CCSD(T) against ωB97M-V": {"on_each_member's_sign": {"agree": 4, "disagree": 0}, "on_each_pair's_order": {"agree": 6, "disagree": 0}, "mean_difference": 0.06, "mean_absolute_difference_as_percent_of_the_mean_size": 5.6, "mean_absolute_difference_in_changes_between_members_as_percent_of_their_mean_size": 4.5}}}]}